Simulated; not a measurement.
{"formula": "Rb2UPu2S6", "space_group": "C2/m", "property": "a calculation that gave no result", "of": {"calculation": "an absorption spectrum", "settings": {"gap": "HSE06", "wavelength": 589, "thickness": 500}}, "method": {"name": "an absorption spectrum, for the crystal as relaxed in r²SCAN+rVV10", "program": "dft"}, "notes": ["The remaining notes are on the crystal's structure and ground state.", "A partly filled 5f shell has several states in r²SCAN, and a calculation can end in one that is up to 0.1 eV per atom above the lowest, with another gap and another ranking of the magnetic orders.", "The ground state's moments on uranium and plutonium are the spins alone, without the orbital moments that spin–orbit coupling brings. The real moments on uranium and plutonium, and their order, may be quite different, or they may vanish.", "With moments on an open 5f shell, the gap in r²SCAN+rVV10 was typically one to two thirds of HSE06's in our tests, both without spin–orbit coupling, which may narrow them.", "r²SCAN+rVV10 can choose the wrong magnetic order, or give one to a crystal that really has none."], "caution": "The crystal's structure or ground state is in some doubt; see the notes after the results.", "structure": {"cell": {"a": 7.073, "b": 12.369, "c": 8.049, "beta": 107.3}, "sites": [["Rb", "4g", 0, 0.1686, 0], ["U", "2c", 0, 0, 0.5], ["Pu", "4h", 0, 0.3333, 0.5], ["S", "4i", 0.2593, 0, 0.3119], ["S", "8j", 0.2256, 0.1642, 0.6887]], "relaxed_in": "r²SCAN+rVV10", "starting_structure": "a calculated one from the Alexandria database"}, "ground_state": {"method": "r²SCAN+rVV10", "program": "dft", "energy_above_hull_meV_per_atom": 15, "magnetic_order": "antiferromagnetic"}, "notes_on_the_results": {"notes": ["The electrons settled in another state when the spectrum was calculated.", "The remaining notes are on the crystal's structure and ground state.", "Relaxing the crystal in its magnetic order failed or led to another order, so its structure is not its own minimum."]}, "run_times": {"this_calculation": ["r²SCAN+rVV10 single point with independent-particle optics (22 atoms, 75 k-points, 1 k-point for the optics, 107 empty bands, spin-polarised): 9.1 min on 16 vCPUs (AMD EPYC)."]}}